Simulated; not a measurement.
{"formula": "CaMg(CO3)2", "space_group": "R-3", "property": "relaxed structure and ground state", "method": {"name": "PBE0", "program": "dft", "in_general": "The crystal is relaxed with density functional theory in a plane-wave PAW code, using PBE0, a hybrid functional with a quarter of exact exchange, with spin. DFT starts from a learned potential's guess (PET-MAD or PET-OMat) where that lies near the starting structure, and from the starting structure too where the guess goes far. A few collinear magnetic orders are tried wherever a moment survives, and the relaxation keeps the starting symmetry unless such an order lowers it. All this is at 0 K, for perfectly ordered crystals, without zero-point energy, spin–orbit coupling, a Hubbard U or long-range dispersion forces. Here r²SCAN relaxes each crystal first and searches its magnetic orders. PBE0 then relaxes it again on a coarser k-mesh, and its energy is corrected to the usual mesh by the change that r²SCAN shows between the two. In HSE06, where we tested it, that leaves an error of about 2 meV per atom in an insulator, and up to 20 in a metal. Where both functionals give a crystal no moments and a gap of over 0.15 eV, and r²SCAN shows that the coarser mesh displaces its structure, that is corrected in the same way."}, "values": {"volume_Å3_per_atom": 10.73, "density_g_per_cm3": 2.85, "formation_energy_eV_per_atom": -2.247, "band_gap_eV": 8.01, "least_direct_gap_eV": 8.52, "magnetic_order": "none"}, "structure": {"cell": {"a": 4.808, "c": 16.078}, "sites": [["Ca", "3a", 0, 0, 0], ["Mg", "3b", 0, 0, 0.5], ["C", "6c", 0, 0, 0.2426], ["O", "18f", 0.034, 0.2813, 0.2437]], "relaxed_in": "PBE0", "starting_structure": "a measured one from the Crystallography Open Database", "before_relaxation": {"space_group": "R-3", "cell": {"a": 4.807, "c": 16.002}, "sites": [["Ca", "3a", 0, 0, 0], ["Mg", "3b", 0, 0, 0.5], ["C", "6c", 0, 0, 0.2429], ["O", "18f", 0.0354, 0.2834, 0.2439]]}}, "measured": ["Measured at 297 K: a = 4.807 Å and c = 16.002 Å (Reeder and Markgraf, American Mineralogist 71, 795, 1986; COD 9001004). The relaxed volume is 0.5% larger. In the measured cell, the relaxed fractional coordinates put every atom within 0.01 Å of its measured place."], "notes_on_the_results": {"notes": ["Relaxed CaMg(CO₃)₂: space group R-3, 10 atoms in the primitive cell, 10.73 Å³ per atom, 2.85 g/cm³", "Neighbours: Ca has 6 O at 2.39 Å [CaO₆ octahedron]. Mg has 6 O at 2.09 Å [MgO₆ octahedron]. C has 3 O at 1.28 Å. O has 1 C at 1.28 Å, 1 Mg at 2.09 Å and 1 Ca at 2.39 Å. The shortest Ca–Mg distance is 3.86 Å.", "Formation energy: −2.247 eV per atom, from fcc Ca (space group Fm-3m), hcp Mg (space group P6_3/mmc), graphite (space group P6_3/mmc) and O₂ molecules.", "Magnetism: no moments.", "r²SCAN had relaxed the crystal to 10.64 Å³ per atom.", "Band gap (PBE0): 8.01 eV, indirect, from a point near k = (0.58, −0.47, 0.11) to a point near k = (0, 0, 1.16). The least direct gap is 8.52 eV, at the zone-boundary point k = (0, 0.5, 1). On this structure r²SCAN's gap is 5.90 eV, and its least direct gap is 6.29 eV. Here k is in the reciprocal axes of the conventional cell."]}, "run_times": {"this_calculation": ["r²SCAN single point, 4 runs (10 atoms): from 6 s (32 k-points) to 36 s (432 k-points) on 4 vCPUs (Intel Xeon), summing to 86 s.", "r²SCAN relaxation (10 atoms, 98 k-points, 6 steps): 21 s on 4 vCPUs (Intel Xeon).", "PBE0 relaxation (10 atoms, 32 k-points, 6 steps): 32 s on 16 vCPUs (Intel Xeon).", "r²SCAN single point with band energies, 3 runs (10 atoms, 98 k-points): from 12 s (bands at 60 k-points) to 20 s (bands at 140 k-points) on 4 vCPUs (Intel Xeon), summing to 46 s.", "PBE0 single point with band energies (10 atoms, 4×4×4 k-mesh, bands at 4 k-points): 44 s on 16 vCPUs (AMD EPYC).", "Together these used 30 vCPU-minutes."]}}